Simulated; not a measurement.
{"property": "charge levels of a point defect", "host": "bixbyite Y₂O₃", "formula": "Y2O3", "space_group": "Ia-3", "defect": "Ge on a site of Y", "symbol": "Ge_Y", "method": "The defects' values and the gaps are calculated by DFT, and not measured. The main ones are the hybrid HSE06's, with PBE0's and r²SCAN's beside them where those were obtained. The program is the DFT code, a plane-wave PAW code, at 420 eV, with one mean-value k-point in each supercell. In every functional the cell is held at r²SCAN's lattice, and the host's sites and the distances between them are r²SCAN's. At each charge r²SCAN relaxed many starts in the small cell (sites, bonds made or broken, spins and random moves), and the best of those in the main cell. HSE06 then relaxed the best few at the charges that might be stable, with further starts where a carrier might settle on one atom. PBE0, whose gap is wider, relaxed HSE06's lowest states again. Charged cells have Kumagai and Oba's correction (Phys. Rev. B 89, 195205), by our own code, with the static permittivity. Band edges are the perfect crystal's in the same functional, a hybrid's from a coarse mesh plus r²SCAN's change to a fine one, and they aren't shifted to the measured gap. As a check of the size, r²SCAN's lowest structures were relaxed again in the large cell. There is no spin–orbit coupling, dispersion term or vibrational energy. Each run's spin is collinear and fixed. Open shells with no net spin were tried only on dangling bonds in a covalent crystal, or where some moments had turned over by themselves. Holes on separate anions were mostly tried only with parallel spins, so their net spin is undecided.", "known_error": "Against 60 measured levels of pairs, most of them in Si and none a deep one in an oxide, this method's HSE06 missed by 0.09 eV on average and by at most 0.42, so close levels or spins may be in the wrong order, and 14 of the 60 came out metastable or at or beyond a band's edge. Against 18 measured binding energies HSE06 missed by 0.21 eV on average and by at most 0.74, nearly always binding too strongly. Other functionals' values weren't checked against measurements. Levels in wide-gap oxides and nitrides are probably less sure, since they move with the share of exact exchange. The large cell moved about 95% of r²SCAN's levels and bindings by 0.09 eV or less, though it tends to move a layered host's further. Searching 61 defects again, with three times the random moves, found a lower state in HSE06 for 5 of them, by 0.2 to 0.5 eV, and at 7 of 183 stable charges.", "definitions": "Each charge has the lowest sites, shape and spin that were found for it, so a level may join states on unlike sites. Levels are thermodynamic. Stable charges, structures and unlabelled values are HSE06's. A level at or just beyond an edge is of a localised state, and may lie inside the real gap, above all where HSE06's is too narrow. Another functional's values are for the same charges, from its own valence band, and may lie outside its own gap. They're left out where no such state was obtained in it, or its lowest isn't counted. A state isn't counted if a carrier has over 30% of its weight spread on the far half of the atoms, so shallow, hydrogen-like levels are missing, and such a donor or acceptor shows as charged across the gap. Nor is one in which the host breaks down at an extreme charge, by joining its anions with more holes than the parts bring or by further atoms leaving their sites, though most that have a milder charge's shape do count, as do most pairs with v_O at +2. Such states weren't searched in full. A state's energy is its cell's less the perfect cell's, with its electrons exchanged at the valence band's top and no reservoir for its atoms. Its nearest atoms are in Å from its middle. An atom's moment is the spin in its share of the cell, which can be a neighbour's dangling bond's. A small v is a vacancy.", "notes_with_values_in_HSE06_unless_they_name_another_method": ["Some of these results are doubtful; see the notes after them."], "band_gap_eV": {"HSE06": 5.66, "PBE0": 6.38, "r2SCAN": 4.68}, "stable_charges_in_HSE06": [1, -1, -2, -3], "charge_transition_levels": [{"transition": "(+1/-1)", "above_valence_band_eV": {"HSE06": 3.65, "PBE0": 4.03, "r2SCAN": 2.92, "r2SCAN_in_the_large_cell": 2.94}, "below_conduction_band_in_HSE06_eV": 2.01}, {"transition": "(-1/-2)", "above_valence_band_eV": {"HSE06": 5.15, "PBE0": 5.54, "r2SCAN": 4.32, "r2SCAN_in_the_large_cell": 4.3}, "below_conduction_band_in_HSE06_eV": 0.51}, {"transition": "(-2/-3)", "above_valence_band_eV": {"HSE06": 5.28, "PBE0": 5.68, "r2SCAN": 4.55, "r2SCAN_in_the_large_cell": 4.53}, "below_conduction_band_in_HSE06_eV": 0.38}], "levels_of_metastable_charges_between": [{"transition": "(+1/0)", "above_valence_band_eV": {"HSE06": 4.24, "PBE0": 4.63, "r2SCAN": 3.43, "r2SCAN_in_the_large_cell": 3.46}, "below_conduction_band_in_HSE06_eV": 1.42}, {"transition": "(0/-1)", "above_valence_band_eV": {"HSE06": 3.05, "PBE0": 3.44, "r2SCAN": 2.41, "r2SCAN_in_the_large_cell": 2.41}, "below_conduction_band_in_HSE06_eV": 2.6}], "states": [{"method": "HSE06", "charge": 1, "stable_for_fermi_levels_eV": [0.0, 3.65], "net_spin_μB": 0, "structure": "One Ge lies on a 6-fold site of Y, with 4 O at 1.81 to 1.82 Å.", "energy_eV": {"HSE06": -441.374}, "of_which_Kumagai_Oba_correction_eV": 0.065, "nearest_atoms": ["Ge 0.00 0.00 0.00", "O -0.83 1.09 1.18", "O -0.83 -1.09 -1.18", "O 1.16 -0.95 1.02", "O 1.16 0.95 -1.02", "O -1.68 1.70 -1.48", "O -1.68 -1.70 1.48"], "next_state_found": {"method": "HSE06", "higher_by_eV": {"HSE06": 0.17}, "net_spin_μB": 0, "structure": "One Ge lies on a 6-fold site of Y, with 6 O at 1.98 to 1.99 Å."}}, {"method": "HSE06", "charge": 0, "stable_for_fermi_levels_eV": null, "net_spin_μB": 1, "structure": "One Ge lies on a 6-fold site of Y, with 3 O at 1.89 Å. Its largest moments, in μB, are 0.47 on Ge.", "energy_eV": {"HSE06": -437.136}, "of_which_Kumagai_Oba_correction_eV": 0}, {"method": "HSE06", "charge": -1, "stable_for_fermi_levels_eV": [3.65, 5.15], "net_spin_μB": 0, "structure": "One Ge lies 0.36 Å from a 6-fold site of Y, with 3 O at 2.00 to 2.06 Å.", "energy_eV": {"HSE06": -434.082}, "of_which_Kumagai_Oba_correction_eV": 0.167, "nearest_atoms": ["Ge 0.00 0.00 0.00", "O -1.35 -1.24 0.80", "O -0.88 1.51 1.08", "O 1.41 -0.88 1.21", "O 1.41 -1.60 -1.85", "O -1.41 1.41 -2.00", "O 1.84 1.67 -1.56"], "next_state_found": {"method": "HSE06", "higher_by_eV": {"HSE06": 0.19}, "net_spin_μB": 0, "structure": "One Ge lies 0.31 Å from a 6-fold site of Y, with 2 O at 1.96 Å."}}, {"method": "HSE06", "charge": -2, "stable_for_fermi_levels_eV": [5.15, 5.28], "net_spin_μB": 1, "structure": "One Ge lies 0.85 Å from a 6-fold site of Y, with 2 O at 1.93 to 1.95 Å. Its largest moments, in μB, are 0.53 on Ge.", "energy_eV": {"HSE06": -428.935}, "of_which_Kumagai_Oba_correction_eV": 0.547, "nearest_atoms": ["Ge 0.00 0.00 0.00", "O 1.03 0.56 -1.54", "O 1.01 -1.48 0.78", "O -1.85 1.22 1.72", "O -2.05 1.29 -1.73", "O -2.07 -2.10 1.11"], "next_state_found": {"method": "HSE06", "higher_by_eV": {"HSE06": 0.34}, "net_spin_μB": 1, "structure": "One Ge lies 0.75 Å from a 6-fold site of Y, with 3 O at 2.11 to 2.51 Å. Its largest moments, in μB, are 0.54 on Ge."}}, {"method": "HSE06", "charge": -3, "stable_for_fermi_levels_eV": [5.28, 5.66], "net_spin_μB": 0, "structure": "One Ge lies 0.86 Å from a 6-fold site of Y, with 2 O at 2.02 to 2.05 Å.", "energy_eV": {"HSE06": -423.655}, "of_which_Kumagai_Oba_correction_eV": 1.155, "nearest_atoms": ["Ge 0.00 0.00 0.00", "O 1.04 0.57 -1.64", "O 1.04 -1.57 0.81", "O -1.83 1.19 1.69", "O -2.08 1.31 -1.82", "Y 2.28 -0.34 2.21", "Y 2.28 2.14 -0.63"], "next_state_found": {"method": "HSE06", "higher_by_eV": {"HSE06": 0.27}, "net_spin_μB": 0, "structure": "One Ge lies 0.90 Å from a 6-fold site of Y, with 3 O at 2.29 to 2.30 Å."}}, {"method": "HSE06", "charge": -4, "stable_for_fermi_levels_eV": null, "net_spin_μB": 1, "structure": "One Ge lies between the sites, with 2 O at 2.11 Å. A 6-fold site of Y is empty, 1.30 Å from the Ge. Its largest moments, in μB, are 0.54 on Ge.", "energy_eV": {"HSE06": -417.632}, "of_which_Kumagai_Oba_correction_eV": 1.952}, {"method": "HSE06", "charge": -5, "stable_for_fermi_levels_eV": null, "net_spin_μB": 0, "structure": "One Ge lies between the sites, with 2 O at 2.14 Å and 4 Y at 2.93 to 2.99 Å. A 6-fold site of Y is empty, 1.45 Å from the Ge.", "energy_eV": {"HSE06": -411.734}, "of_which_Kumagai_Oba_correction_eV": 3.008}], "search": {"charges_tried": [-5, -4, -3, -2, -1, 0, 1], "r2SCAN_relaxations_in_the_small_cell": 418, "r2SCAN_relaxations_in_the_main_cell": 40, "HSE06_relaxations": 21}, "host_crystal": {"lattice": "relaxed in r²SCAN", "primitive_cell_Å": ["5.3046 5.3046 5.3046", "5.3046 -5.3046 -5.3046", "-5.3046 5.3046 -5.3046"], "atoms_Å": ["Y 0.0000 0.0000 0.0000", "Y 0.0000 5.3046 0.0000", "Y 0.0000 0.0000 -5.3046", "Y 5.3046 0.0000 0.0000", "Y -2.3069 5.3046 -2.6523", "Y 7.6115 0.0000 -2.6523", "Y 2.3069 0.0000 -2.6523", "Y 2.9977 5.3046 -2.6523", "Y 2.6523 2.9977 0.0000", "Y 2.6523 2.3069 -5.3046", "Y 7.9569 2.3069 0.0000", "Y -2.6523 2.9977 -5.3046", "Y 0.0000 2.6523 -7.6115", "Y 5.3046 2.6523 2.3069", "Y 5.3046 2.6523 -2.9977", "Y 0.0000 2.6523 -2.3069", "O 1.0434 1.4936 -3.9266", "O 4.2612 3.8110 -1.3780", "O -1.0434 3.8110 -3.9266", "O 6.3480 1.4936 -1.3780", "O 1.0434 9.1156 -1.3780", "O 4.2612 -3.8110 -3.9266", "O -1.0434 6.7981 -1.3780", "O 6.3480 -1.4936 -3.9266", "O 1.3780 6.3480 -3.8110", "O 3.9266 -1.0434 -1.4936", "O 1.3780 4.2612 -1.4936", "O 3.9266 1.0434 -3.8110", "O 3.9266 6.3480 3.8110", "O 1.3780 -1.0434 -9.1156", "O 3.9266 4.2612 1.4936", "O 1.3780 1.0434 -6.7981", "O 1.4936 6.6826 1.0434", "O 3.8110 -1.3780 -6.3480", "O 3.8110 6.6826 -1.0434", "O 1.4936 -1.3780 -4.2612", "O 3.8110 3.9266 -4.2612", "O 1.4936 1.3780 -1.0434", "O 1.4936 3.9266 -6.3480", "O 3.8110 1.3780 1.0434"], "static_permittivity_in_r2SCAN_xx_yy_zz": [12.8, 12.8, 12.8], "supercells": {"small": {"atoms": 80, "nearest_image_Å": 10.6}, "main": {"atoms": 160, "nearest_image_Å": 15, "matrix": [[-1, 1, 0], [0, -1, 1], [1, 2, 1]], "k_point": [-0.02, -0.23, -0.25]}, "large": {"atoms": 320, "nearest_image_Å": 18.4}}}, "notes_on_the_results": {"notes_with_values_in_HSE06_unless_they_name_another_method": ["Ge_Y(-2) has more electrons than such parts usually hold, near the conduction band, so some may be the host's own.", "Ge_Y(-3) has more electrons than such parts usually hold, near the conduction band, so some may be the host's own.", "In HSE06 the host traps a hole by itself, 0.13 eV from the band's edge, so a further one that a defect holds no more than 0.05 eV deeper isn't counted."]}, "run_times": ["search of many r²SCAN relaxations, four at a time, in the small cell, 7 runs (80 atoms): 756 to 3,383 s each on 16 vCPUs (AMD EPYC).", "r²SCAN relaxation, in the main cell, 41 runs: 56 to 348 s each on 8 vCPUs (AMD EPYC).", "HSE06 band edges, in the primitive cell (40 atoms): 18 s on 32 vCPUs (AMD EPYC).", "r²SCAN band edges, in the primitive cell, 2 runs (40 atoms): 7 to 10 s each on 32 vCPUs (AMD EPYC).", "HSE06 relaxation, in the main cell, 22 runs: 6 to 20 s each on one H100.", "r²SCAN relaxation, in the large cell, 8 runs: 5 to 13 s each on one H100.", "PBE0 relaxation, in the main cell, 8 runs: 6 to 11 s each on one H100.", "PBE0 band edges, in the primitive cell (40 atoms): 13 s on 32 vCPUs (AMD EPYC)."]}